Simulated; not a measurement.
{"formula": "Zr3Zn5", "space_group": "Cmcm", "property": "Bader charges", "method": {"name": "r²SCAN, with Bader's analysis of the density", "program": "our DFT code", "known_error": "In our tests on over 100 crystals, our DFT code's and VASP's mean charges of an element differed by 0.01 e in the median, and by about 0.3 e at most, in perchlorates, where our DFT code's match a calculation with all the electrons."}, "notes": ["Sites are numbered by element in the order of the structure's list, and are given only where an element's atoms differ by 0.05 e or more.", "A Bader charge is not an oxidation state: in a salt it's usually smaller, and in an alloy it also counts how the atoms share the space.", "Our own script averages the atoms' charges, and gives any maximum of the density on a bond between two like atoms of a non-metal or metalloid to those atoms.", "Electrons between the atoms, as in an electride, count as an atom's unless the density has a maximum there."], "values": {"mean_charges_e": {"Zr": 1.41, "Zn": -0.84}, "charges_of_unlike_sites_e": {"Zn1": -0.61, "Zn2": -0.93, "Zn3": -0.87}, "mean_basin_volumes_Å3": {"Zr": 15.9, "Zn": 18.3}}, "structure": {"cell": {"a": 8.866, "b": 6.797, "c": 9.245}, "sites": [["Zr", "4c", 0, 0.145, 0.25], ["Zr", "8e", 0.2997, 0, 0], ["Zn", "4c", 0, 0.5441, 0.25], ["Zn", "8f", 0, 0.1773, 0.5485], ["Zn", "8g", 0.2095, 0.799, 0.25]], "relaxed_in": "r²SCAN", "starting_structure": "a calculated one from the Alexandria database"}, "ground_state": {"method": "r²SCAN", "program": "our DFT code", "energy_above_hull_meV_per_atom": 45, "magnetic_order": "none"}, "run_times": {"this_property": ["Our DFT code, r²SCAN single point with Bader charges (16 atoms, 360 k-points): 23 s on 16 vCPUs (AMD EPYC)."]}}